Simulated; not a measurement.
{"material": "amorphous Hf₀.₈Be₀.₂O₁.₈ on Si", "family": "amorphous insulators on silicon, germanium and other cubic channels", "design": {"channel": "Si", "host": "Hf", "guest": "Be", "share": 0.2, "nitrogen": 0}, "what": "one periodic stack of amorphous Hf₀.₈Be₀.₂O₁.₈ and Si(001), with two interfaces", "formula": "Be8Hf32O88Si88", "method": "A stack is periodic, with two abrupt interfaces on Si(001), and has no native oxide, interlayer, hydrogen or fixed charge. The insulator has just enough extra anions to take the electrons of the faces' cut bonds. The insulator was melted and quenched between the faces by the learned potential PET-MAD, with every mass set to 25 u, under restraints that keep the channel whole, its back bonds free of anions, the anions apart and the film unpolarised. Then r²SCAN relaxed it for up to about eight steps at one k-point, with the channel's inner planes held, and lined up the two sides by the potentials at their atoms. The insulator's edges are medians over 6 cells of the glass alone, which PET-MAD quenched and r²SCAN relaxed. They are from PBE0 with 1/ε∞ of exact exchange, in one snapshot of PET-MAD's zero-point and 300 K vibrations. The channel's edges are HSE06's at r²SCAN's lattice, with the valence edge raised as spin–orbit coupling raises r²SCAN's. The code is our DFT code, but for the channel's lattice and spin–orbit shift and the glass's ε∞, which are VASP's.", "check_against_measurements": {"summary": "This method failed its check, against internal photoemission from one group on 12 channels and photoemission from seven groups on silicon. Between channels, a change in the insulator's conduction edge over the channel's valence edge was 0.68 eV off (root mean square), where 0.5 was allowed and predicting no change gives 0.70. A change of insulator was 0.69 eV off for electrons, against 0.64, and 0.87 for holes, against 0.92. Without silica, both were about twice as far off as predicting no change. Against internal photoemission, the conduction edges of insulators other than silica lay 0.5 eV too low on silicon, on average, and 0.5 eV too high on germanium. Barriers for holes were 0.7 eV too high on average, and Al₂O₃'s and HfO₂'s on silicon 0.9 to 2.3 eV too high. Nine of the alloy channels weren't compared, SiGe among them. The channel's gap, which the barrier for electrons subtracts, is unchecked, as are the density, the permittivity and the bonds.", "properties": {}}, "caveats": ["The potential feels no long-range field, and it sets where the ions near the interface end up, and so the interface's dipole. Melting eight pairs again in r²SCAN moved their mean barriers by up to 0.7 eV, and the standard errors leave that out.", "A stack has a gap if r²SCAN gives it over 0.3 eV at its one k-point. The others are averaged in, and the mean is unsound if they are the majority.", "By our own rule, a cell is partly crystallised if its cations' strongest Bragg peak is over half a perfect crystal's. Glassy ones have 0.15 to 0.4 of it, and some lie between.", "The hybrid's gaps of these glasses can miss those of real films by about 2 eV either way. Silica's is 9.9 eV against a measured 8.9 (Afanas'ev and Stesmans, 2000)."], "against_photoemission": "This very pair wasn't compared. In the check's HfO₂ on Si, the insulator's conduction edge over the channel's valence edge is 0.65 eV below the median of 3 series of measurements (whose values span 0.1 eV), and the barrier for holes is 1.12 eV above the median of 6 series of measurements (whose values span 0.6 eV). In the check's Hf₀.₉Si₀.₁O₂ on Si, the insulator's conduction edge over the channel's valence edge is 0.25 eV below one group's measured value, and the barrier for holes is 0.63 eV above one group's measured value. This design may miss by another amount.", "this_stack": {"electron_barrier_ev": 0.929, "hole_barrier_ev": 4.216, "r2scan_gap_at_one_k_point_ev": 1.223}, "mean_of_all_stacks": {"electron_barrier_ev": 1.493, "hole_barrier_ev": 3.652, "percent_with_a_gap": 100.0}, "partly_crystallised": false, "strongest_bragg_peak_of_the_cations": 0.202, "mean_atom_of_the_channel_faces": {"bonds_to_insulator_anions": 2.0, "bonds_to_insulator_cations": 0.0, "bonds_along_the_face": 0.0, "share_with_under_four_bonds": 0.0}, "largest_force_left_ev_angstrom": 0.1, "quench_ps": 14.1, "structure_from_learned_potential": {"lattice_angstrom": [[10.88, 0.0, 0.0], [0.0, 10.88, 0.0], [0.0, 0.0, 30.948]], "sites_fractional": [["Si", 0.0079, 0.027, 0.4437], ["Si", 0.235, 0.2142, 0.444], ["Si", 0.9754, 0.4817, 0.4436], ["Si", 0.2709, 0.7653, 0.44], ["Si", 0.4736, 0.9765, 0.4378], ["Si", 0.7734, 0.272, 0.4373], ["Si", 0.524, 0.5413, 0.4423], ["Si", 0.7456, 0.7316, 0.4343], ["Si", 0.1304, 0.374, 0.4028], ["Si", 0.368, 0.1177, 0.394], ["Si", 0.1161, 0.8735, 0.4011], ["Si", 0.3782, 0.6293, 0.3944], ["Si", 0.6184, 0.3787, 0.3998], ["Si", 0.88, 0.1315, 0.3938], ["Si", 0.6278, 0.8771, 0.3959], ["Si", 0.878, 0.6146, 0.3927], ["Si", 0.0084, 0.2563, 0.3524], ["Si", 0.2416, 0.9931, 0.3521], ["Si", 0.0008, 0.7492, 0.3528], ["Si", 0.2496, 0.4979, 0.3542], ["Si", 0.498, 0.2498, 0.3537], ["Si", 0.7516, 0.003, 0.3521], ["Si", 0.5028, 0.7539, 0.3508], ["Si", 0.7448, 0.4946, 0.3514], ["Si", 0.125, 0.125, 0.3076], ["Si", 0.375, 0.375, 0.3076], ["Si", 0.125, 0.625, 0.3076], ["Si", 0.375, 0.875, 0.3076], ["Si", 0.625, 0.125, 0.3076], ["Si", 0.875, 0.375, 0.3076], ["Si", 0.625, 0.625, 0.3076], ["Si", 0.875, 0.875, 0.3076], ["Si", 0.0, 0.0, 0.2637], ["Si", 0.25, 0.25, 0.2637], ["Si", 0.0, 0.5, 0.2637], ["Si", 0.25, 0.75, 0.2637], ["Si", 0.5, 0.0, 0.2637], ["Si", 0.75, 0.25, 0.2637], ["Si", 0.5, 0.5, 0.2637], ["Si", 0.75, 0.75, 0.2637], ["Si", 0.125, 0.375, 0.2197], ["Si", 0.375, 0.125, 0.2197], ["Si", 0.125, 0.875, 0.2197], ["Si", 0.375, 0.625, 0.2197], ["Si", 0.625, 0.375, 0.2197], ["Si", 0.875, 0.125, 0.2197], ["Si", 0.625, 0.875, 0.2197], ["Si", 0.875, 0.625, 0.2197], ["Si", 0.0, 0.25, 0.1758], ["Si", 0.25, 0.0, 0.1758], ["Si", 0.0, 0.75, 0.1758], ["Si", 0.25, 0.5, 0.1758], ["Si", 0.5, 0.25, 0.1758], ["Si", 0.75, 0.0, 0.1758], ["Si", 0.5, 0.75, 0.1758], ["Si", 0.75, 0.5, 0.1758], ["Si", 0.125, 0.125, 0.1318], ["Si", 0.375, 0.375, 0.1318], ["Si", 0.125, 0.625, 0.1318], ["Si", 0.375, 0.875, 0.1318], ["Si", 0.625, 0.125, 0.1318], ["Si", 0.875, 0.375, 0.1318], ["Si", 0.625, 0.625, 0.1318], ["Si", 0.875, 0.875, 0.1318], ["Si", 0.0053, 0.996, 0.085], ["Si", 0.2541, 0.2452, 0.0856], ["Si", 0.0041, 0.4954, 0.0888], ["Si", 0.2465, 0.7529, 0.0868], ["Si", 0.5017, 0.9963, 0.0861], ["Si", 0.7585, 0.2442, 0.0903], ["Si", 0.5005, 0.4989, 0.088], ["Si", 0.7505, 0.7496, 0.0867], ["Si", 0.1268, 0.3715, 0.0432], ["Si", 0.3803, 0.1209, 0.0394], ["Si", 0.1323, 0.878, 0.0367], ["Si", 0.3657, 0.6178, 0.0454], ["Si", 0.6392, 0.3744, 0.0492], ["Si", 0.8749, 0.1206, 0.0434], ["Si", 0.6253, 0.8688, 0.0403], ["Si", 0.8819, 0.6224, 0.0459], ["Si", 0.983, 0.2645, 0.0011], ["Si", 0.2918, 0.9734, 0.9887], ["Si", 0.0186, 0.7229, 0.9995], ["Si", 0.2252, 0.5148, 0.9972], ["Si", 0.5367, 0.2366, 0.0054], ["Si", 0.7296, 0.0215, 0.9978], ["Si", 0.4778, 0.7474, 0.001], ["Si", 0.7814, 0.4759, 0.0029], ["Hf", 0.0404, 0.2385, 0.8941], ["Be", 0.0287, 0.6556, 0.6376], ["O", 0.8746, 0.6569, 0.6297], ["O", 0.7052, 0.4348, 0.6091], ["O", 0.8638, 0.5648, 0.7464], ["O", 0.3461, 0.3433, 0.6443], ["O", 0.4453, 0.7514, 0.7872], ["O", 0.616, 0.0809, 0.5577], ["O", 0.0914, 0.5636, 0.6005], ["O", 0.99, 0.3642, 0.7023], ["Hf", 0.1922, 0.3967, 0.8087], ["Hf", 0.3615, 0.3211, 0.709], ["O", 0.7607, 0.9087, 0.7121], ["Hf", 0.9561, 0.2068, 0.7326], ["O", 0.2699, 0.1594, 0.6904], ["O", 0.78, 0.502, 0.8259], ["Hf", 0.3145, 0.996, 0.8752], ["O", 0.6541, 0.3951, 0.8909], ["O", 0.1887, 0.3534, 0.8725], ["O", 0.6958, 0.8533, 0.8774], ["O", 0.0389, 0.0788, 0.6945], ["Be", 0.0354, 0.0289, 0.6478], ["O", 0.2463, 0.7565, 0.5665], ["O", 0.2219, 0.8903, 0.8261], ["O", 0.095, 0.2554, 0.7799], ["O", 0.2462, 0.5116, 0.5386], ["O", 0.8851, 0.1715, 0.8691], ["Hf", 0.3887, 0.6481, 0.5335], ["O", 0.5664, 0.5165, 0.7784], ["O", 0.5126, 0.7818, 0.5451], ["O", 0.239, 0.702, 0.4873], ["Hf", 0.7558, 0.0273, 0.6646], ["O", 0.9551, 0.825, 0.7894], ["O", 0.7853, 0.1671, 0.7087], ["O", 0.2175, 0.89, 0.7002], ["O", 0.6287, 0.1299, 0.9858], ["O", 0.0417, 0.2104, 0.9563], ["Be", 0.1881, 0.7316, 0.6998], ["O", 0.9426, 0.7576, 0.9569], ["O", 0.5124, 0.6523, 0.9625], ["O", 0.8729, 0.3747, 0.4555], ["Hf", 0.779, 0.1812, 0.8198], ["O", 0.4102, 0.563, 0.5952], ["O", 0.8782, 0.6691, 0.8743], ["O", 0.8195, 0.2086, 0.5671], ["O", 0.7262, 0.7523, 0.798], ["Hf", 0.2398, 0.4543, 0.598], ["O", 0.1203, 0.1215, 0.4567], ["O", 0.9339, 0.9966, 0.4897], ["Hf", 0.7855, 0.0829, 0.5248], ["O", 0.9077, 0.0647, 0.7859], ["O", 0.5028, 0.3389, 0.9692], ["O", 0.4179, 0.4207, 0.8899], ["Hf", 0.1042, 0.6424, 0.5339], ["O", 0.274, 0.4619, 0.9518], ["O", 0.7919, 0.9697, 0.9546], ["O", 0.3884, 0.0662, 0.5815], ["O", 0.6395, 0.1767, 0.6478], ["Hf", 0.5656, 0.7725, 0.8451], ["Hf", 0.3011, 0.8745, 0.7654], ["Be", 0.8846, 0.8508, 0.5093], ["O", 0.6674, 0.0424, 0.7981], ["O", 0.8252, 0.7852, 0.4724], ["Be", 0.1771, 0.0338, 0.7094], ["O", 0.9725, 0.7723, 0.5435], ["O", 0.4625, 0.5379, 0.49], ["O", 0.1842, 0.2823, 0.5883], ["Hf", 0.7309, 0.4427, 0.7636], ["O", 0.4283, 0.5234, 0.7007], ["O", 0.1777, 0.0346, 0.7631], ["Hf", 0.5363, 0.4414, 0.8404], ["O", 0.2688, 0.691, 0.6589], ["O", 0.8805, 0.37, 0.9879], ["O", 0.2738, 0.0184, 0.9389], ["O", 0.4359, 0.9914, 0.7566], ["O", 0.0189, 0.5481, 0.4882], ["O", 0.726, 0.1887, 0.4777], ["O", 0.7087, 0.3987, 0.7003], ["Hf", 0.89, 0.6556, 0.8096], ["Hf", 0.3915, 0.589, 0.7608], ["O", 0.2314, 0.4436, 0.7402], ["O", 0.7294, 0.5241, 0.9549], ["Hf", 0.6614, 0.2674, 0.591], ["Be", 0.2845, 0.4119, 0.9061], ["Hf", 0.4473, 0.647, 0.6498], ["O", 0.2443, 0.6984, 0.7461], ["O", 0.3757, 0.8686, 0.4526], ["Hf", 0.4444, 0.1608, 0.5263], ["O", 0.1435, 0.1028, 0.8595], ["O", 0.3877, 0.858, 0.9841], ["Hf", 0.7542, 0.5355, 0.6562], ["O", 0.9529, 0.4, 0.8943], ["O", 0.7915, 0.9064, 0.547], ["Hf", 0.8108, 0.4995, 0.8927], ["O", 0.4194, 0.1112, 0.8436], ["O", 0.4322, 0.8612, 0.8734], ["O", 0.6911, 0.8951, 0.623], ["O", 0.6252, 0.6508, 0.6626], ["Hf", 0.2785, 0.1687, 0.6228], ["O", 0.5274, 0.2476, 0.7243], ["O", 0.5689, 0.6062, 0.8705], ["O", 0.8466, 0.3016, 0.778], ["Hf", 0.0542, 0.9772, 0.8221], ["Hf", 0.5366, 0.4868, 0.9359], ["Hf", 0.881, 0.8257, 0.5988], ["Hf", 0.8499, 0.8478, 0.911], ["Hf", 0.7873, 0.911, 0.7733], ["O", 0.4322, 0.8379, 0.6291], ["Hf", 0.4922, 0.1393, 0.7856], ["O", 0.9705, 0.9212, 0.8733], ["O", 0.1229, 0.6208, 0.9862], ["O", 0.3147, 0.2304, 0.4886], ["Hf", 0.2348, 0.8446, 0.6224], ["O", 0.328, 0.245, 0.7751], ["O", 0.0642, 0.6444, 0.689], ["Be", 0.6586, 0.2535, 0.6961], ["O", 0.5157, 0.3029, 0.5549], ["O", 0.6183, 0.2869, 0.8101], ["O", 0.06, 0.5284, 0.7982], ["O", 0.9072, 0.9966, 0.6294], ["Be", 0.2074, 0.1687, 0.7737], ["O", 0.0538, 0.8004, 0.6257], ["O", 0.5097, 0.0442, 0.4827], ["O", 0.6404, 0.6334, 0.4498], ["Hf", 0.0506, 0.5124, 0.7306], ["O", 0.1607, 0.0237, 0.6233], ["O", 0.3551, 0.4859, 0.8134], ["Hf", 0.5454, 0.9161, 0.584]]}, "structure_after_r2scan": {"lattice_angstrom": [[10.88, 0.0, 0.0], [0.0, 10.88, 0.0], [0.0, 0.0, 30.948]], "sites_fractional": [["Si", 0.0061, 0.0314, 0.443], ["Si", 0.2321, 0.2164, 0.4425], ["Si", 0.9739, 0.485, 0.4423], ["Si", 0.2692, 0.7701, 0.4382], ["Si", 0.4725, 0.9784, 0.4375], ["Si", 0.7724, 0.2777, 0.4361], ["Si", 0.5225, 0.5462, 0.4413], ["Si", 0.7439, 0.7343, 0.4341], ["Si", 0.1296, 0.377, 0.4028], ["Si", 0.3674, 0.1195, 0.3939], ["Si", 0.1127, 0.8763, 0.4009], ["Si", 0.3764, 0.6319, 0.394], ["Si", 0.616, 0.382, 0.3998], ["Si", 0.8776, 0.1343, 0.3936], ["Si", 0.6271, 0.8797, 0.3963], ["Si", 0.876, 0.6179, 0.3926], ["Si", 0.0085, 0.257, 0.3522], ["Si", 0.2418, 0.9937, 0.3518], ["Si", 0.0001, 0.7495, 0.3522], ["Si", 0.2497, 0.4986, 0.3536], ["Si", 0.4983, 0.2505, 0.3533], ["Si", 0.7513, 0.0034, 0.3518], ["Si", 0.5033, 0.7553, 0.3507], ["Si", 0.7449, 0.4959, 0.3512], ["Si", 0.125, 0.125, 0.3076], ["Si", 0.375, 0.375, 0.3076], ["Si", 0.125, 0.625, 0.3076], ["Si", 0.375, 0.875, 0.3076], ["Si", 0.625, 0.125, 0.3076], ["Si", 0.875, 0.375, 0.3076], ["Si", 0.625, 0.625, 0.3076], ["Si", 0.875, 0.875, 0.3076], ["Si", 0.0, 0.0, 0.2637], ["Si", 0.25, 0.25, 0.2637], ["Si", 0.0, 0.5, 0.2637], ["Si", 0.25, 0.75, 0.2637], ["Si", 0.5, 0.0, 0.2637], ["Si", 0.75, 0.25, 0.2637], ["Si", 0.5, 0.5, 0.2637], ["Si", 0.75, 0.75, 0.2637], ["Si", 0.125, 0.375, 0.2197], ["Si", 0.375, 0.125, 0.2197], ["Si", 0.125, 0.875, 0.2197], ["Si", 0.375, 0.625, 0.2197], ["Si", 0.625, 0.375, 0.2197], ["Si", 0.875, 0.125, 0.2197], ["Si", 0.625, 0.875, 0.2197], ["Si", 0.875, 0.625, 0.2197], ["Si", 0.0, 0.25, 0.1758], ["Si", 0.25, 0.0, 0.1758], ["Si", 0.0, 0.75, 0.1758], ["Si", 0.25, 0.5, 0.1758], ["Si", 0.5, 0.25, 0.1758], ["Si", 0.75, 0.0, 0.1758], ["Si", 0.5, 0.75, 0.1758], ["Si", 0.75, 0.5, 0.1758], ["Si", 0.125, 0.125, 0.1318], ["Si", 0.375, 0.375, 0.1318], ["Si", 0.125, 0.625, 0.1318], ["Si", 0.375, 0.875, 0.1318], ["Si", 0.625, 0.125, 0.1318], ["Si", 0.875, 0.375, 0.1318], ["Si", 0.625, 0.625, 0.1318], ["Si", 0.875, 0.875, 0.1318], ["Si", 0.0045, 0.9968, 0.0851], ["Si", 0.2531, 0.246, 0.0856], ["Si", 0.003, 0.4967, 0.0885], ["Si", 0.2444, 0.7546, 0.0871], ["Si", 0.501, 0.9962, 0.0861], ["Si", 0.7566, 0.2466, 0.0902], ["Si", 0.4988, 0.5003, 0.0884], ["Si", 0.7498, 0.7503, 0.0867], ["Si", 0.1278, 0.374, 0.0424], ["Si", 0.3769, 0.1197, 0.0395], ["Si", 0.1287, 0.8773, 0.0359], ["Si", 0.3659, 0.6218, 0.0461], ["Si", 0.6335, 0.3746, 0.0489], ["Si", 0.8749, 0.1231, 0.0436], ["Si", 0.6244, 0.8688, 0.04], ["Si", 0.8781, 0.6224, 0.0453], ["Si", 0.9793, 0.27, 0.0018], ["Si", 0.2875, 0.9734, 0.9895], ["Si", 0.0156, 0.7211, 0.9989], ["Si", 0.2272, 0.522, 0.9983], ["Si", 0.5334, 0.2331, 0.0059], ["Si", 0.7291, 0.0235, 0.9996], ["Si", 0.4748, 0.7504, 0.0008], ["Si", 0.7743, 0.4763, 0.0032], ["Hf", 0.0281, 0.2532, 0.8941], ["Be", 0.0236, 0.6699, 0.6364], ["O", 0.8699, 0.6701, 0.6291], ["O", 0.7061, 0.446, 0.6068], ["O", 0.8502, 0.5813, 0.7462], ["O", 0.3395, 0.3563, 0.6441], ["O", 0.4338, 0.7698, 0.7857], ["O", 0.6134, 0.092, 0.5569], ["O", 0.0874, 0.5764, 0.6003], ["O", 0.9819, 0.3833, 0.7029], ["Hf", 0.1767, 0.4209, 0.8098], ["Hf", 0.3537, 0.3382, 0.7089], ["O", 0.7517, 0.926, 0.7113], ["Hf", 0.9476, 0.2241, 0.7326], ["O", 0.2631, 0.1759, 0.6905], ["O", 0.7612, 0.5199, 0.8247], ["Hf", 0.3031, 0.0111, 0.8757], ["O", 0.6361, 0.4118, 0.8896], ["O", 0.1719, 0.377, 0.8741], ["O", 0.6886, 0.8593, 0.8795], ["O", 0.0329, 0.0996, 0.6941], ["Be", 0.0308, 0.0434, 0.6483], ["O", 0.2418, 0.7686, 0.5648], ["O", 0.2081, 0.9093, 0.8262], ["O", 0.0845, 0.2755, 0.7816], ["O", 0.2401, 0.5214, 0.5378], ["O", 0.8799, 0.1747, 0.8667], ["Hf", 0.3844, 0.6561, 0.5316], ["O", 0.5493, 0.5279, 0.7758], ["O", 0.5103, 0.7862, 0.5452], ["O", 0.2351, 0.7089, 0.4862], ["Hf", 0.7482, 0.0418, 0.6631], ["O", 0.9421, 0.8421, 0.7898], ["O", 0.7797, 0.1832, 0.7072], ["O", 0.2075, 0.911, 0.7016], ["O", 0.6273, 0.1291, 0.9859], ["O", 0.0361, 0.2216, 0.9553], ["Be", 0.1787, 0.7536, 0.6994], ["O", 0.938, 0.7562, 0.956], ["O", 0.5082, 0.6546, 0.9619], ["O", 0.8719, 0.3785, 0.4555], ["Hf", 0.768, 0.1975, 0.8195], ["O", 0.4001, 0.5745, 0.5951], ["O", 0.8675, 0.6794, 0.8737], ["O", 0.8179, 0.2167, 0.5657], ["O", 0.7124, 0.7721, 0.7971], ["Hf", 0.233, 0.4646, 0.5968], ["O", 0.1187, 0.124, 0.4571], ["O", 0.9307, 0.0019, 0.4893], ["Hf", 0.7823, 0.0913, 0.5233], ["O", 0.8974, 0.0827, 0.7846], ["O", 0.4956, 0.3275, 0.9672], ["O", 0.4049, 0.4248, 0.8873], ["Hf", 0.0988, 0.6525, 0.5317], ["O", 0.2916, 0.4763, 0.9526], ["O", 0.7938, 0.9761, 0.9556], ["O", 0.383, 0.076, 0.5807], ["O", 0.635, 0.1935, 0.6459], ["Hf", 0.5568, 0.7904, 0.8445], ["Hf", 0.2887, 0.8939, 0.7656], ["Be", 0.8794, 0.8588, 0.5089], ["O", 0.6577, 0.0582, 0.7981], ["O", 0.8217, 0.7888, 0.4728], ["Be", 0.1709, 0.0558, 0.7099], ["O", 0.9689, 0.7833, 0.5432], ["O", 0.4589, 0.5446, 0.4893], ["O", 0.1819, 0.2915, 0.5872], ["Hf", 0.7169, 0.4571, 0.7627], ["O", 0.4145, 0.5431, 0.6997], ["O", 0.1681, 0.0572, 0.7638], ["Hf", 0.5221, 0.4605, 0.8394], ["O", 0.2627, 0.7147, 0.6593], ["O", 0.8761, 0.3737, 0.9877], ["O", 0.2662, 0.0222, 0.9395], ["O", 0.4253, 0.0095, 0.7562], ["O", 0.015, 0.5552, 0.4871], ["O", 0.7211, 0.1972, 0.4771], ["O", 0.7005, 0.413, 0.6987], ["Hf", 0.8753, 0.672, 0.8095], ["Hf", 0.3773, 0.608, 0.7602], ["O", 0.2184, 0.4622, 0.7408], ["O", 0.7177, 0.5232, 0.9555], ["Hf", 0.6597, 0.2792, 0.5883], ["Be", 0.2751, 0.4254, 0.9061], ["Hf", 0.4391, 0.6636, 0.6482], ["O", 0.2297, 0.7181, 0.7462], ["O", 0.3749, 0.8703, 0.4528], ["Hf", 0.4414, 0.1679, 0.5248], ["O", 0.1343, 0.1218, 0.8599], ["O", 0.3844, 0.8594, 0.9825], ["Hf", 0.7484, 0.5471, 0.6543], ["O", 0.9283, 0.4069, 0.8912], ["O", 0.7852, 0.9145, 0.5465], ["Hf", 0.7923, 0.5138, 0.893], ["O", 0.4072, 0.1267, 0.8429], ["O", 0.4226, 0.8799, 0.8716], ["O", 0.6843, 0.9084, 0.6225], ["O", 0.6177, 0.6607, 0.659], ["Hf", 0.2757, 0.1806, 0.6224], ["O", 0.5195, 0.2637, 0.7227], ["O", 0.5512, 0.6238, 0.8673], ["O", 0.8342, 0.3175, 0.7775], ["Hf", 0.0408, 0.9968, 0.8236], ["Hf", 0.5146, 0.4832, 0.9381], ["Hf", 0.8768, 0.8375, 0.5985], ["Hf", 0.8457, 0.8545, 0.9122], ["Hf", 0.7779, 0.9286, 0.7722], ["O", 0.4273, 0.8524, 0.627], ["Hf", 0.481, 0.1562, 0.7858], ["O", 0.966, 0.9299, 0.8744], ["O", 0.1209, 0.6206, 0.9837], ["O", 0.3122, 0.2354, 0.4872], ["Hf", 0.2307, 0.8602, 0.6193], ["O", 0.3198, 0.2645, 0.7751], ["O", 0.0571, 0.6621, 0.688], ["Be", 0.6518, 0.2687, 0.694], ["O", 0.5121, 0.3117, 0.5532], ["O", 0.6072, 0.3034, 0.8092], ["O", 0.0454, 0.5504, 0.7986], ["O", 0.9029, 0.0074, 0.6305], ["Be", 0.1981, 0.19, 0.7757], ["O", 0.0505, 0.8139, 0.6243], ["O", 0.5078, 0.0436, 0.4837], ["O", 0.6396, 0.636, 0.4505], ["Hf", 0.0388, 0.5336, 0.7306], ["O", 0.1553, 0.0384, 0.6234], ["O", 0.3377, 0.5106, 0.8137], ["Hf", 0.543, 0.9261, 0.5815]]}, "definitions": "The barrier for holes is the channel's valence edge less the insulator's, and that for electrons is the insulator's conduction edge less the channel's. By our own rule, the glass's valence edge passes over one filled level for every 20 anions, which in oxides usually puts it 0.2 to 0.7 eV under the highest, and with nitrogen can put it further. Its conduction edge passes over up to as many empty levels that are spread over fewer than ten atoms.", "run_times": ["r²SCAN and HSE06 on the channel's crystal in our DFT code (8 atoms): 26 s on 16 vCPUs (Intel Xeon).", "melt, quench and vibrations of the glass with PET-MAD, 6 runs (98 atoms): 2,570 to 3,251 s each on 4 vCPUs (AMD EPYC).", "r²SCAN relaxation of the glass in our DFT code, 6 runs (98 atoms): 114 to 414 s each on 16 vCPUs (AMD EPYC, Intel Xeon).", "levels of the glass in our DFT code, once with HSE06 and twice with dielectric-dependent PBE0, 6 runs (98 atoms): 385 to 1,327 s each on 16 vCPUs (AMD EPYC, Intel Xeon).", "melt and quench of the insulator on the channel with PET-MAD, 10 runs (216 atoms): 940 to 1,894 s each on 16 vCPUs (AMD EPYC).", "r²SCAN relaxation of the stack in our DFT code, 10 runs (216 atoms): 102 to 387 s each on 16 vCPUs (AMD EPYC, Intel Xeon)."]}